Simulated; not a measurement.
{"formula": "Ca12Al14O33", "space_group": "I-4", "property": "electric field gradients and quadrupole couplings", "method": {"name": "r²SCAN", "program": "dft", "known_error": "In our tests on 74 crystals, 83 quadrupole couplings of various elements lay typically 10% from the measured ones, and within 25% four times in five, though small ones can be far off."}, "notes": ["The gradients are for atoms at rest. Vzz is the tensor's principal value of largest size. A coupling is the size of eQVzz/h, for the isotope's tabulated quadrupole moment Q (Stone, IAEA, INDC(NDS)-0833, 2021). A site's number counts its element's sites in the structure's order.", "The remaining notes are on the crystal's structure and ground state.", "The gap in r²SCAN is typically 20 to 30% too narrow, by our tests."], "caution": "Some of these results are doubtful; see the notes after them.", "structure": {"cell": {"a": 12.002, "c": 11.903}, "sites": [["Ca", "4e", 0, 0, 0.3213], ["Ca", "4f", 0, 0.5, 0.5144], ["Ca", "8g", 0.1113, 0.2468, 0.1227], ["Ca", "8g", 0.1352, 0.7543, 0.6232], ["Al", "2a", 0, 0, 0], ["Al", "2c", 0, 0.5, 0.25], ["Al", "8g", 0.0165, 0.7692, 0.8567], ["Al", "8g", 0.0181, 0.7304, 0.3925], ["Al", "8g", 0.1259, 0.2504, 0.6256], ["O", "2b", 0, 0, 0.5], ["O", "8g", 0.0353, 0.192, 0.7232], ["O", "8g", 0.0373, 0.308, 0.5249], ["O", "8g", 0.058, 0.5972, 0.3411], ["O", "8g", 0.0594, 0.8932, 0.9207], ["O", "8g", 0.0675, 0.3181, 0.9364], ["O", "8g", 0.0691, 0.1938, 0.3068], ["O", "8g", 0.1473, 0.7114, 0.816], ["O", "8g", 0.1534, 0.7797, 0.4273]], "relaxed_in": "r²SCAN", "starting_structure": "a calculated one from the Alexandria database"}, "values": {"sites": {"Ca1": {"Vzz_1e21_V_per_m2": 1.86, "asymmetry": 0.17, "isotope": "43Ca", "quadrupole_coupling_size_MHz": 1.83, "highest_NQR_line_MHz": 0.392}, "Ca2": {"Vzz_1e21_V_per_m2": -5.0, "asymmetry": 0.96, "isotope": "43Ca", "quadrupole_coupling_size_MHz": 4.93, "highest_NQR_line_MHz": 0.951}, "Ca3": {"Vzz_1e21_V_per_m2": 5.55, "asymmetry": 0.75, "isotope": "43Ca", "quadrupole_coupling_size_MHz": 5.47, "highest_NQR_line_MHz": 1.1}, "Ca4": {"Vzz_1e21_V_per_m2": -4.75, "asymmetry": 1.0, "isotope": "43Ca", "quadrupole_coupling_size_MHz": 4.69, "highest_NQR_line_MHz": 0.896}, "Al1": {"Vzz_1e21_V_per_m2": 0.84, "asymmetry": 0.0, "Vzz_axis": "along c", "isotope": "27Al", "quadrupole_coupling_size_MHz": 2.98, "highest_NQR_line_MHz": 0.894}, "Al2": {"Vzz_1e21_V_per_m2": -1.15, "asymmetry": 0.0, "Vzz_axis": "along c", "isotope": "27Al", "quadrupole_coupling_size_MHz": 4.08, "highest_NQR_line_MHz": 1.22}, "Al3": {"Vzz_1e21_V_per_m2": -2.19, "asymmetry": 0.61, "Vzz_axis": "towards a neighbouring O", "isotope": "27Al", "quadrupole_coupling_size_MHz": 7.77, "highest_NQR_line_MHz": 2.19}, "Al4": {"Vzz_1e21_V_per_m2": -2.86, "asymmetry": 0.19, "Vzz_axis": "towards a neighbouring O", "isotope": "27Al", "quadrupole_coupling_size_MHz": 10.1, "highest_NQR_line_MHz": 3.02}, "Al5": {"Vzz_1e21_V_per_m2": -1.0, "asymmetry": 0.38, "Vzz_axis": "at right angles to c", "isotope": "27Al", "quadrupole_coupling_size_MHz": 3.53, "highest_NQR_line_MHz": 1.03}, "O1": {"Vzz_1e21_V_per_m2": -4.18, "asymmetry": 0.0, "isotope": "17O", "quadrupole_coupling_size_MHz": 2.59, "highest_NQR_line_MHz": 0.777}, "O2": {"Vzz_1e21_V_per_m2": 2.28, "asymmetry": 0.3, "isotope": "17O", "quadrupole_coupling_size_MHz": 1.41, "highest_NQR_line_MHz": 0.417}, "O3": {"Vzz_1e21_V_per_m2": 2.37, "asymmetry": 0.22, "isotope": "17O", "quadrupole_coupling_size_MHz": 1.47, "highest_NQR_line_MHz": 0.437}, "O4": {"Vzz_1e21_V_per_m2": 2.21, "asymmetry": 0.34, "isotope": "17O", "quadrupole_coupling_size_MHz": 1.37, "highest_NQR_line_MHz": 0.402}, "O5": {"Vzz_1e21_V_per_m2": 2.56, "asymmetry": 0.16, "isotope": "17O", "quadrupole_coupling_size_MHz": 1.58, "highest_NQR_line_MHz": 0.473}, "O6": {"Vzz_1e21_V_per_m2": -0.38, "asymmetry": 0.98, "isotope": "17O", "quadrupole_coupling_size_MHz": 0.236, "highest_NQR_line_MHz": 0.063}, "O7": {"Vzz_1e21_V_per_m2": 1.11, "asymmetry": 0.99, "isotope": "17O", "quadrupole_coupling_size_MHz": 0.69, "highest_NQR_line_MHz": 0.183}, "O8": {"Vzz_1e21_V_per_m2": 2.4, "asymmetry": 0.22, "isotope": "17O", "quadrupole_coupling_size_MHz": 1.49, "highest_NQR_line_MHz": 0.442}, "O9": {"Vzz_1e21_V_per_m2": 3.03, "asymmetry": 0.72, "isotope": "17O", "quadrupole_coupling_size_MHz": 1.88, "highest_NQR_line_MHz": 0.52}}}, "ground_state": {"method": "r²SCAN", "program": "dft", "energy_above_hull_meV_per_atom": 17, "magnetic_order": "none"}, "notes_on_the_results": {"notes": ["By Löwdin's projections, Al2's p orbital along the axis of Vzz holds 0.44 electrons, and the two across it 0.40 each on average; Al3's p orbital along the axis of Vzz holds 0.44 electrons, and the two across it 0.41 each on average; Al4's p orbital along the axis of Vzz holds 0.44 electrons, and the two across it 0.40 each on average. These counts move charge from anions to cations, so they compare only between sites with like neighbours, and to about 0.03 electron. In our tests an imbalance of under 0.2 electron followed the gradient poorly.", "Where the asymmetry is near 1, Vzz's sign and axis say little."]}, "run_times": {"this_property": ["r²SCAN single point with electric field gradients (59 atoms, 45 k-points): 17 s on 16 vCPUs (AMD EPYC).", "r²SCAN single point (59 atoms, 45 k-points): 36 s on 16 vCPUs (AMD EPYC).", "Together these used 14 vCPU-minutes."]}}